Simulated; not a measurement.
{"formula": "Ba2SrBN3", "space_group": "P4/mmm", "property": "Seebeck coefficient against doping and temperature", "of": {"carriers": "holes"}, "method": {"name": "Boltzmann equation at a constant relaxation time, on HSE06's bands with spin–orbit coupling", "program": "The DFT code and BoltzTraP2 26.3.1", "known_error": "In our only tests with gaps over 1 eV in r²SCAN, on three oxides and TiCoSb, whose gaps reach 2.2 eV, it fell short of all 14 measured coefficients, typically by a third. Our tests had bands that were fitted to HSE06's levels at fewer k-points. Our checks add no k-points between the lines that a note describes, so a value can occasionally be off by several times what they show, above all where many bands cross near an edge, as in a supercell."}, "notes": ["Each mass is that of one parabolic band with as many holes and the same conductivity or Seebeck coefficient.", "The values without an axis are for grains of all orientations side by side.", "While one sign of carrier conducts, the coefficient depends on how the relaxation time changes with energy, and not on its length. The second set of values has scattering in proportion to the density of states, which in doped crystals missed measurements by more, nearly always falling short, and sometimes had the wrong sign.", "Doping only moves the Fermi level in the static crystal's bands, which is crude at 10²¹ per cm³. Phonon drag and polarons are left out, and whether the crystal can be so doped or so heated isn't calculated.", "The remaining notes are on the crystal's structure and ground state.", "The gap in r²SCAN is typically 20 to 30% too narrow, by our tests."], "caution": "Some of these results are doubtful; see the notes after them.", "values": {"net_doping_per_cm3": [1e+18, 1e+19, 1e+20, 1e+21], "seebeck_coefficient_microvolt_per_K": {"300 K": [616, 419, 233, 104], "600 K": [738, 540, 345, 170], "900 K": [791, 593, 395, 205]}, "seebeck_coefficient_with_scattering_by_density_of_states_microvolt_per_K": {"300 K": [538, 341, 159, 43], "600 K": [654, 456, 264, 113], "900 K": [728, 530, 334, 163]}, "seebeck_coefficient_by_axis_microvolt_per_K": {"a": {"300 K": [604, 407, 222, 80], "600 K": [710, 512, 317, 140], "900 K": [765, 567, 370, 182]}, "c": {"300 K": [628, 431, 244, 122], "600 K": [759, 561, 366, 188], "900 K": [806, 608, 410, 216]}}, "conductivity_over_relaxation_time_1e18_per_ohm_m_s": {"300 K": [0.034, 0.34, 3.3, 29], "600 K": [0.03, 0.3, 3.0, 28], "900 K": [0.028, 0.27, 2.7, 26]}, "conductivity_over_relaxation_time_by_axis_1e18_per_ohm_m_s": {"a": {"300 K": [0.025, 0.25, 2.4, 19], "600 K": [0.019, 0.19, 1.9, 16], "900 K": [0.015, 0.15, 1.5, 13]}, "c": {"300 K": [0.051, 0.51, 5.0, 50], "600 K": [0.052, 0.52, 5.2, 53], "900 K": [0.052, 0.52, 5.2, 52]}}, "undoped_seebeck_coefficient_microvolt_per_K": {"900 K": -318}, "undoped_seebeck_coefficient_with_scattering_by_density_of_states_microvolt_per_K": {"900 K": -976}, "undoped_seebeck_coefficient_by_axis_microvolt_per_K": {"a": {"900 K": -692}, "c": {"900 K": 566}}, "undoped_conductivity_over_relaxation_time_1e18_per_ohm_m_s": {"900 K": 0.00015}, "undoped_conductivity_over_relaxation_time_by_axis_1e18_per_ohm_m_s": {"a": {"900 K": 0.00016}, "c": {"900 K": 0.00013}}, "undoped_carriers_of_each_sign_per_cm3": {"900 K": 1800000000000000.0}, "fermi_level_below_the_valence_band_top_eV": {"300 K": [-0.11, -0.05, 0.01, 0.12], "600 K": [-0.3, -0.18, -0.06, 0.09], "900 K": [-0.51, -0.33, -0.15, 0.05]}, "conductivity_mass_in_electron_masses": {"300 K": [0.84, 0.84, 0.86, 0.96], "600 K": [0.94, 0.94, 0.95, 1.0], "900 K": [1.0, 1.0, 1.0, 1.1]}, "seebeck_mass_in_electron_masses": {"300 K": [2.6, 2.6, 2.7, 3.8], "600 K": [3.3, 3.3, 3.4, 3.7], "900 K": [3.3, 3.3, 3.3, 3.3]}, "highest_power_factor_over_relaxation_time_1e10_W_per_m_K2_s": {"300 K": 32, "600 K": 82, "900 K": 110}, "doping_at_that_power_factor_per_cm3": {"300 K": 1e+21, "600 K": 1e+21, "900 K": 1e+21}, "seebeck_coefficient_at_that_power_factor_microvolt_per_K": {"300 K": 104, "600 K": 170, "900 K": 205}, "gap_of_these_bands_eV": 1.8}, "structure": {"cell": {"a": 4.027, "c": 8.561}, "sites": [["Ba", "2g", 0, 0, 0.2906], ["Sr", "1c", 0.5, 0.5, 0], ["B", "1d", 0.5, 0.5, 0.5], ["N", "1a", 0, 0, 0], ["N", "2h", 0.5, 0.5, 0.342]], "relaxed_in": "r²SCAN", "starting_structure": "a calculated one, made by putting other elements into a structure from the Materials Project or the Crystallography Open Database and relaxing it with the learned potential PET-OMat"}, "ground_state": {"method": "r²SCAN", "program": "dft", "energy_above_hull_meV_per_atom": 11, "magnetic_order": "none"}, "notes_on_the_results": {"notes": ["HSE06's levels were calculated at every k-point. A rough fit to them, from r²SCAN's bands, served only to choose the first of those k-points.", "The bands have a gap of 1.80 eV, against a gap of 1.12 eV in r²SCAN with spin–orbit coupling.", "Within 0.3 eV of their top, the valence bands have maxima at Z (one valley), at M (one valley, 0.01 eV lower), at Z (one valley, 0.07 eV lower) and at Γ (one valley, 0.19 eV lower). Valleys with a barrier of under 15 meV between them count as one. Where two bands cross, the interpolation can make the crossing look like a valley.", "The sums count the calculated bands' states within 1.2 eV of the band edges, with BoltzTraP2's limit on the Fermi function's argument (fd._FD_XMAX) set to 60. For the second set, our script finds the mean squared velocity at each energy in bins of 0.005 meV, on up to eight randomly shifted k-meshes.", "BoltzTraP2 interpolated the bands from 942 k-points that symmetry leaves distinct, and misses further points near the edges by about 1 meV. The crystal's lattice planes lie up to 8.6 Å apart, so each k-point near a band edge was put on a line of 12 across the zone, at right angles to those planes. As a check, the sums were repeated with lines of half as many, and with a Fourier series that is smoother from one line to the next, each time with other random shifts. That changes the given tables of Seebeck coefficients and conductivities by 1% or less, with a coefficient's size taken as at least 86 μV/K and at most 500.", "The undoped values hang on the gap, and the coefficient above all on the assumption that electrons and holes have the same relaxation time. At 900 K they hold only for a perfect crystal, since a real one's defects can outnumber so few carriers. At 300 and 600 K so few carriers cross the gap that they aren't given.", "The highest power factor is sought among the dopings of 10¹⁷ to 10²¹ per cm³ that give the coefficient the carriers' own sign, and leave the Fermi level within 0.5 eV of the gap. At 300, 600 and 900 K it is still rising at one of those limits."]}, "run_times": {"this_property": ["r²SCAN+SOC single point with band energies, 3 runs (7 atoms, 64 k-points): from 5 s (bands at 40 k-points) to 22 s (bands at 122 k-points) on 16 vCPUs, summing to 40 s.", "r²SCAN+SOC single point with band energies, 3 runs (7 atoms, 64 k-points): from 16 s (bands at 4 k-points) to 19 s (bands at 12 k-points) on 4 vCPUs (Intel Xeon), summing to 53 s.", "Gaussian-process model of a hybrid's correction to the bands, 4 runs: 1 to 2 s each on 4 vCPUs (AMD EPYC), summing to 6 s.", "HSE06+SOC single point with band energies, 3 runs (7 atoms, 75 k-points, light settings): from 58 s to 93 s (both of those: bands at 17 k-points) on 16 vCPUs (Intel Xeon), summing to 3.6 min.", "HSE06+SOC single point with band energies, 6 runs (7 atoms, 75 k-points, light settings): from 55 s (bands at 5 k-points) to 13 min (bands at 210 k-points) on 16 vCPUs (Intel Xeon), summing to 42 min.", "BoltzTraP2, band interpolation and Boltzmann transport, 3 runs (7 atoms, 7 bands): from 20 s to 27 s (both of those: 942 irreducible k-points) on 4 vCPUs (AMD EPYC), summing to 68 s.", "BoltzTraP2, band interpolation and search for valleys (7 atoms, 7 bands, 308 irreducible k-points): 4 s on 4 vCPUs (AMD EPYC).", "Together these used 12 vCPU-hours."]}}